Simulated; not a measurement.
{"material": "amorphous Al₁O₁.₀₉N₀.₂₇ on monolayer WS₂", "family": "amorphous insulators on monolayer channels", "design": {"channel": "WS2", "host": "Al", "guest": null, "share": 0.4, "nitrogen": 0.2}, "what": "one periodic stack of amorphous Al₁O₁.₀₉N₀.₂₇ and monolayer WS₂, with two interfaces", "formula": "Al59W12H8N17O67S24", "method": "A stack is periodic, with one perfect trigonal prismatic sheet of 12 formula units between the two faces of a film of the insulator. The film was melted and quenched alone by the learned potential PET-MAD, with every mass set to 25 u, and four hydrogens on each face, which extra anions balance (two H₂O in an oxide). Restraints kept it within 21 Å, the anions apart, and each hydrogen on an anion near its face. That potential, with D3's dispersion, laid the sheet on the film and set the stack's height. Then r²SCAN+rVV10 relaxed its atoms for up to about eight steps at Γ, and r²SCAN at one other k-point lined up the sheet and the film's middle by the potentials at their atoms. The insulator's edges are medians over 6 cells of the glass alone, which PET-MAD quenched and r²SCAN relaxed. They are from PBE0 with 1/ε∞ of exact exchange, in one snapshot of PET-MAD's zero-point and 300 K vibrations. The sheet is cut from the 2H crystal, as r²SCAN+rVV10 relaxes that. Its edges are the free sheet's in HSE06, each moved as spin–orbit coupling moves r²SCAN's. The code is our DFT code, but for the crystal, the spin–orbit shifts and the glass's ε∞, which are VASP's.", "check_against_measurements": {"summary": "This method failed its check, against 20 barriers for holes by photoemission on MoS₂ and WS₂ of one or more layers. A change of insulator was 1.31 eV off (root mean square), where 0.5 was allowed and predicting no change gives 1.28. The values were 1.0 eV off, and the worst, one each of TiO₂ and ZnO, 2.5 eV. Three changes of channel on silica were 0.95 eV off, against 0.57. Six conduction edges by internal photoemission were from 0.4 eV too low to 1.4 eV too high. These figures are from before hydrogen was tethered to the anions in the melt. The channel's gap, which the barrier for electrons subtracts, is unchecked, as are the density, the permittivity and the bonds.", "properties": {}}, "caveats": ["The barriers rest on the dipoles of the film's faces, which the potential and the assumed amount of hydrogen set, and the standard errors leave that out. The potential feels no long-range field, and nothing keeps a film unpolarised. So a stack's barriers are for the film's middle, between faces whose own can differ by 2 eV. An insulator that is grown on a sheet may meet it quite differently, and its screening of the sheet's gap isn't included.", "A stack has a gap if r²SCAN gives it over 0.3 eV at its one k-point. The others are averaged in, and the mean is unsound if they are the majority.", "By our own rule, a cell is partly crystallised if its cations' strongest Bragg peak is over half a perfect crystal's. Glassy ones have 0.15 to 0.4 of it, and some lie between.", "The hybrid's gaps of these glasses can miss those of real films by about 2 eV either way. Silica's is 9.9 eV against a measured 8.9 (Afanas'ev and Stesmans, 2000).", "The quick quench leaves defects in some films, such as molecules of water, or silicon with under four anions."], "against_photoemission": "This very pair wasn't compared. In the check's Al₂O₃ on monolayer WS₂, the barrier for holes is 0.32 eV above one group's measured value. Nitrogen moves the valence edge, and this design may miss by another amount.", "this_stack": {"electron_barrier_ev": 1.413, "hole_barrier_ev": 2.427, "r2scan_gap_at_one_k_point_ev": 2.22}, "mean_of_all_stacks": {"electron_barrier_ev": 1.687, "hole_barrier_ev": 2.151, "percent_with_a_gap": 100.0}, "partly_crystallised": false, "strongest_bragg_peak_of_the_cations": 0.161, "closest_pair_across_without_hydrogen": {"atoms": "S–O", "angstrom": 2.88}, "hydrogens_on_no_anion": 0, "oxygens_with_two_or_more_hydrogens": 0, "quench_ps": 14.4, "structure_from_learned_potential": {"lattice_angstrom": [[10.97, 0.0, 0.0], [-5.485, 9.5, 0.0], [0.0, 0.0, 25.03]], "sites_fractional": [["W", 0.1645, 0.6609, 0.063], ["S", 0.8309, 0.3286, 0.001], ["S", 0.8307, 0.3274, 0.1247], ["W", 0.3301, 0.9939, 0.0631], ["S", 0.9977, 0.6613, 0.0007], ["S", 0.9972, 0.661, 0.1253], ["W", 0.1629, 0.16, 0.0631], ["S", 0.8308, 0.8268, 0.9996], ["S", 0.8304, 0.8285, 0.1244], ["W", 0.3314, 0.495, 0.0628], ["S", 0.9979, 0.1613, 0.9999], ["S", 0.9939, 0.1593, 0.1238], ["W", 0.4971, 0.8276, 0.0628], ["S", 0.1647, 0.4947, 0.0002], ["S", 0.1649, 0.4939, 0.1246], ["W", 0.4982, 0.3276, 0.0631], ["S", 0.1643, 0.9951, 0.001], ["S", 0.163, 0.9941, 0.1256], ["W", 0.6639, 0.6615, 0.0625], ["S", 0.3302, 0.3262, 0.0017], ["S", 0.3308, 0.328, 0.1251], ["W", 0.8289, 0.9931, 0.0617], ["S", 0.497, 0.6609, 0.0], ["S", 0.4978, 0.6615, 0.1253], ["W", 0.6631, 0.1601, 0.0627], ["S", 0.3303, 0.8278, 0.0007], ["S", 0.3303, 0.8273, 0.1255], ["W", 0.8304, 0.4948, 0.063], ["S", 0.496, 0.1601, 0.0006], ["S", 0.4975, 0.1608, 0.1254], ["W", 0.997, 0.8281, 0.0627], ["S", 0.664, 0.4942, 0.0004], ["S", 0.6644, 0.4956, 0.1252], ["W", 0.9981, 0.328, 0.0625], ["S", 0.6624, 0.9941, 0.9997], ["S", 0.6642, 0.9947, 0.125], ["Al", 0.6357, 0.8532, 0.8218], ["Al", 0.1206, 0.1985, 0.7304], ["Al", 0.2172, 0.1378, 0.3156], ["Al", 0.2815, 0.0191, 0.7314], ["O", 0.8581, 0.5765, 0.4098], ["O", 0.7328, 0.8498, 0.7654], ["O", 0.0146, 0.8686, 0.8074], ["O", 0.3927, 0.1539, 0.8478], ["O", 0.8002, 0.0164, 0.8466], ["O", 0.5043, 0.9241, 0.6013], ["Al", 0.1583, 0.8242, 0.3217], ["O", 0.389, 0.616, 0.5777], ["O", 0.649, 0.9185, 0.2813], ["O", 0.4678, 0.6233, 0.4755], ["Al", 0.2747, 0.2697, 0.6354], ["O", 0.8632, 0.3805, 0.6908], ["N", 0.6939, 0.0454, 0.6941], ["Al", 0.3662, 0.9028, 0.5629], ["O", 0.6956, 0.3877, 0.5179], ["O", 0.3532, 0.8076, 0.4989], ["Al", 0.5166, 0.2263, 0.6636], ["Al", 0.5444, 0.6125, 0.6019], ["O", 0.1526, 0.3708, 0.7381], ["O", 0.1132, 0.7675, 0.3871], ["O", 0.5049, 0.0268, 0.411], ["O", 0.3254, 0.394, 0.8831], ["Al", 0.692, 0.4314, 0.5857], ["Al", 0.6293, 0.484, 0.7623], ["Al", 0.7642, 0.2113, 0.6539], ["Al", 0.0376, 0.3792, 0.466], ["O", 0.134, 0.1008, 0.8535], ["Al", 0.9351, 0.5257, 0.2608], ["N", 0.3071, 0.5976, 0.791], ["N", 0.6465, 0.2458, 0.6107], ["Al", 0.406, 0.5486, 0.8396], ["O", 0.5512, 0.5831, 0.7387], ["O", 0.0242, 0.4625, 0.2255], ["O", 0.9162, 0.2176, 0.2925], ["Al", 0.6945, 0.1298, 0.4202], ["O", 0.1973, 0.874, 0.8975], ["N", 0.7893, 0.7769, 0.348], ["O", 0.3487, 0.1675, 0.643], ["Al", 0.4419, 0.048, 0.3453], ["O", 0.7437, 0.419, 0.2515], ["O", 0.02, 0.964, 0.4204], ["Al", 0.9735, 0.2098, 0.3601], ["Al", 0.2169, 0.4042, 0.3623], ["Al", 0.4689, 0.4496, 0.3147], ["Al", 0.7924, 0.8511, 0.604], ["Al", 0.3188, 0.7688, 0.7718], ["O", 0.7404, 0.3, 0.3966], ["O", 0.5118, 0.8911, 0.7886], ["O", 0.2797, 0.9143, 0.788], ["O", 0.8681, 0.8953, 0.6804], ["O", 0.0065, 0.2151, 0.4951], ["O", 0.6217, 0.4511, 0.3398], ["O", 0.3336, 0.9026, 0.3091], ["O", 0.9393, 0.4575, 0.4711], ["Al", 0.5393, 0.8673, 0.6594], ["O", 0.811, 0.7949, 0.241], ["O", 0.7257, 0.1386, 0.4931], ["Al", 0.8313, 0.5305, 0.4786], ["O", 0.9227, 0.2797, 0.6134], ["Al", 0.8414, 0.9249, 0.4009], ["O", 0.6177, 0.3816, 0.7024], ["O", 0.2411, 0.1483, 0.7562], ["O", 0.6134, 0.1549, 0.3128], ["Al", 0.9698, 0.4563, 0.6319], ["Al", 0.7317, 0.6056, 0.3805], ["O", 0.4654, 0.0926, 0.715], ["Al", 0.5815, 0.2411, 0.8406], ["Al", 0.252, 0.4913, 0.6178], ["O", 0.3421, 0.4469, 0.667], ["Al", 0.2054, 0.9712, 0.8424], ["O", 0.232, 0.9791, 0.4583], ["N", 0.1918, 0.8022, 0.5898], ["O", 0.456, 0.0659, 0.5231], ["O", 0.5559, 0.7008, 0.858], ["Al", 0.1086, 0.4782, 0.7823], ["Al", 0.7098, 0.7259, 0.7129], ["O", 0.1392, 0.2448, 0.2317], ["N", 0.1404, 0.2059, 0.3628], ["Al", 0.0098, 0.1815, 0.605], ["Al", 0.075, 0.3553, 0.2572], ["Al", 0.5776, 0.0469, 0.7495], ["Al", 0.0101, 0.7466, 0.7558], ["Al", 0.2084, 0.7629, 0.6591], ["Al", 0.3446, 0.6457, 0.511], ["N", 0.9774, 0.3577, 0.8312], ["N", 0.8178, 0.6359, 0.7334], ["O", 0.4021, 0.4779, 0.3757], ["O", 0.3611, 0.2897, 0.2781], ["Al", 0.9233, 0.4554, 0.3938], ["Al", 0.812, 0.1928, 0.8405], ["Al", 0.447, 0.4643, 0.4433], ["O", 0.5196, 0.6103, 0.2787], ["O", 0.696, 0.2176, 0.8892], ["N", 0.7983, 0.0702, 0.3798], ["Al", 0.3554, 0.4932, 0.739], ["O", 0.3829, 0.4018, 0.7936], ["N", 0.8774, 0.5541, 0.6114], ["N", 0.1896, 0.3185, 0.5829], ["Al", 0.8193, 0.9957, 0.7218], ["O", 0.9617, 0.0983, 0.7644], ["Al", 0.007, 0.7328, 0.572], ["Al", 0.3823, 0.9651, 0.4637], ["O", 0.9597, 0.7104, 0.5009], ["Al", 0.9294, 0.8143, 0.2889], ["O", 0.3661, 0.7975, 0.6967], ["Al", 0.2122, 0.1247, 0.4205], ["O", 0.634, 0.4087, 0.821], ["O", 0.1975, 0.4799, 0.4991], ["N", 0.054, 0.3877, 0.3939], ["O", 0.6853, 0.7141, 0.5549], ["Al", 0.6552, 0.7202, 0.486], ["Al", 0.0628, 0.8315, 0.4411], ["O", 0.0093, 0.7059, 0.2788], ["O", 0.3358, 0.1269, 0.3638], ["O", 0.2245, 0.458, 0.2971], ["O", 0.1016, 0.6416, 0.7622], ["O", 0.6693, 0.1733, 0.7973], ["N", 0.0898, 0.1348, 0.6613], ["N", 0.3084, 0.2901, 0.4643], ["Al", 0.9646, 0.0027, 0.8222], ["Al", 0.0435, 0.9437, 0.6582], ["N", 0.7632, 0.896, 0.4672], ["O", 0.1494, 0.5614, 0.6433], ["O", 0.1036, 0.9574, 0.3009], ["Al", 0.8002, 0.5027, 0.6863], ["N", 0.6242, 0.7573, 0.6506], ["O", 0.9601, 0.8547, 0.5975], ["Al", 0.6832, 0.7838, 0.2846], ["O", 0.6442, 0.5716, 0.4458], ["O", 0.8592, 0.0283, 0.5759], ["Al", 0.8338, 0.0553, 0.5057], ["Al", 0.7055, 0.3435, 0.3247], ["O", 0.892, 0.4555, 0.3252], ["Al", 0.1992, 0.3123, 0.5114], ["Al", 0.7351, 0.082, 0.308], ["O", 0.5541, 0.4591, 0.6019], ["Al", 0.6304, 0.1968, 0.5365], ["Al", 0.3017, 0.2491, 0.8337], ["N", 0.1286, 0.8637, 0.697], ["H", 0.432, 0.613, 0.2754], ["H", 0.0866, 0.1739, 0.2053], ["H", 0.6891, 0.3931, 0.2193], ["H", 0.2994, 0.2976, 0.25], ["H", 0.7215, 0.2534, 0.9253], ["H", 0.1086, 0.8021, 0.9109], ["H", 0.9742, 0.4203, 0.8609], ["H", 0.3069, 0.3828, 0.921]]}, "structure_after_r2scan": {"lattice_angstrom": [[10.97, 0.0, 0.0], [-5.485, 9.5, 0.0], [0.0, 0.0, 25.03]], "sites_fractional": [["W", 0.1614, 0.6523, 0.0632], ["S", 0.8287, 0.3206, 0.0013], ["S", 0.8272, 0.3184, 0.1254], ["W", 0.3268, 0.9854, 0.0634], ["S", 0.9946, 0.6526, 0.0005], ["S", 0.9943, 0.6532, 0.1258], ["W", 0.1598, 0.1515, 0.0636], ["S", 0.8277, 0.8185, 0.9989], ["S", 0.8268, 0.8197, 0.1243], ["W", 0.3283, 0.4864, 0.0628], ["S", 0.995, 0.153, 0.9998], ["S", 0.9898, 0.1496, 0.1244], ["W", 0.4937, 0.8189, 0.0627], ["S", 0.1616, 0.4864, 0.9999], ["S", 0.1629, 0.4858, 0.1254], ["W", 0.4952, 0.3188, 0.0632], ["S", 0.1612, 0.9873, 0.0008], ["S", 0.1596, 0.985, 0.1264], ["W", 0.6611, 0.6528, 0.0621], ["S", 0.3271, 0.3171, 0.0017], ["S", 0.3285, 0.3196, 0.1257], ["W", 0.8259, 0.9845, 0.0615], ["S", 0.4939, 0.6526, 0.9997], ["S", 0.4951, 0.653, 0.1255], ["W", 0.6601, 0.1516, 0.0628], ["S", 0.3271, 0.8193, 0.0004], ["S", 0.3276, 0.8188, 0.126], ["W", 0.8275, 0.4866, 0.0632], ["S", 0.4928, 0.1515, 0.0003], ["S", 0.4947, 0.1522, 0.1261], ["W", 0.994, 0.8197, 0.0627], ["S", 0.6608, 0.485, 1.0], ["S", 0.6609, 0.487, 0.1256], ["W", 0.9954, 0.3199, 0.0629], ["S", 0.659, 0.9852, 0.9993], ["S", 0.6609, 0.9852, 0.1252], ["Al", 0.6366, 0.855, 0.8219], ["Al", 0.1228, 0.1998, 0.7308], ["Al", 0.2174, 0.1408, 0.3151], ["Al", 0.2821, 0.0191, 0.7317], ["O", 0.8579, 0.5789, 0.411], ["O", 0.7314, 0.8512, 0.765], ["O", 0.0162, 0.8719, 0.8076], ["O", 0.3933, 0.1553, 0.8486], ["O", 0.8019, 0.0187, 0.8464], ["O", 0.5072, 0.927, 0.601], ["Al", 0.1595, 0.8268, 0.3214], ["O", 0.3884, 0.6178, 0.578], ["O", 0.65, 0.9212, 0.2813], ["O", 0.4664, 0.6255, 0.4757], ["Al", 0.275, 0.2706, 0.6353], ["O", 0.8632, 0.3815, 0.6911], ["N", 0.6948, 0.047, 0.6942], ["Al", 0.3687, 0.9066, 0.5632], ["O", 0.6986, 0.3922, 0.5182], ["O", 0.3547, 0.8112, 0.499], ["Al", 0.5167, 0.2283, 0.6637], ["Al", 0.5452, 0.6158, 0.6012], ["O", 0.1535, 0.3714, 0.7391], ["O", 0.1129, 0.7682, 0.3866], ["O", 0.5061, 0.0312, 0.411], ["O", 0.3266, 0.397, 0.8833], ["Al", 0.694, 0.4356, 0.5862], ["Al", 0.6274, 0.4851, 0.763], ["Al", 0.7641, 0.2127, 0.654], ["Al", 0.0396, 0.3811, 0.4653], ["O", 0.1358, 0.1043, 0.8536], ["Al", 0.9352, 0.5276, 0.2609], ["N", 0.3082, 0.5997, 0.7915], ["N", 0.6478, 0.2495, 0.6107], ["Al", 0.4076, 0.5513, 0.8396], ["O", 0.5508, 0.5849, 0.7385], ["O", 0.0221, 0.4627, 0.2251], ["O", 0.9156, 0.2205, 0.2925], ["Al", 0.6957, 0.1329, 0.4203], ["O", 0.1933, 0.8715, 0.8967], ["N", 0.7914, 0.78, 0.3473], ["O", 0.3504, 0.1699, 0.6415], ["Al", 0.4428, 0.0515, 0.3453], ["O", 0.7434, 0.4206, 0.2519], ["O", 0.0204, 0.9658, 0.4202], ["Al", 0.9743, 0.2132, 0.3601], ["Al", 0.2177, 0.4072, 0.3613], ["Al", 0.472, 0.4524, 0.3146], ["Al", 0.793, 0.8534, 0.604], ["Al", 0.3196, 0.77, 0.772], ["O", 0.7429, 0.3026, 0.3963], ["O", 0.5129, 0.8931, 0.7889], ["O", 0.2815, 0.9161, 0.7882], ["O", 0.8689, 0.8962, 0.6809], ["O", 0.0073, 0.2163, 0.4943], ["O", 0.6239, 0.454, 0.3401], ["O", 0.3354, 0.9043, 0.3098], ["O", 0.9411, 0.459, 0.4712], ["Al", 0.5413, 0.8692, 0.6591], ["O", 0.8134, 0.8005, 0.2407], ["O", 0.7269, 0.1424, 0.4935], ["Al", 0.8363, 0.5344, 0.4796], ["O", 0.9234, 0.2818, 0.6138], ["Al", 0.8425, 0.9277, 0.4007], ["O", 0.6174, 0.3825, 0.703], ["O", 0.2424, 0.1484, 0.7556], ["O", 0.6138, 0.1579, 0.3126], ["Al", 0.9703, 0.458, 0.6326], ["Al", 0.7333, 0.6088, 0.3807], ["O", 0.4655, 0.0938, 0.7148], ["Al", 0.5818, 0.242, 0.8407], ["Al", 0.2521, 0.4924, 0.6181], ["O", 0.3413, 0.447, 0.6674], ["Al", 0.2063, 0.9735, 0.8422], ["O", 0.2336, 0.9824, 0.4579], ["N", 0.1943, 0.805, 0.5902], ["O", 0.4569, 0.0697, 0.5233], ["O", 0.5586, 0.7022, 0.8581], ["Al", 0.1101, 0.4808, 0.7823], ["Al", 0.7101, 0.7272, 0.7128], ["O", 0.1355, 0.2431, 0.2313], ["N", 0.1403, 0.2084, 0.3623], ["Al", 0.0098, 0.1834, 0.605], ["Al", 0.0736, 0.3556, 0.2567], ["Al", 0.5773, 0.0479, 0.7495], ["Al", 0.0104, 0.7482, 0.7561], ["Al", 0.2096, 0.7646, 0.6594], ["Al", 0.3437, 0.648, 0.5113], ["N", 0.9769, 0.3604, 0.8307], ["N", 0.8173, 0.6372, 0.7343], ["O", 0.4025, 0.4796, 0.375], ["O", 0.3628, 0.2925, 0.2779], ["Al", 0.9255, 0.4599, 0.394], ["Al", 0.8127, 0.195, 0.8401], ["Al", 0.4471, 0.4678, 0.4428], ["O", 0.5221, 0.6125, 0.2785], ["O", 0.6962, 0.2184, 0.889], ["N", 0.7989, 0.0726, 0.3795], ["Al", 0.3552, 0.4945, 0.7393], ["O", 0.3851, 0.4032, 0.7938], ["N", 0.8794, 0.5574, 0.6127], ["N", 0.1897, 0.3196, 0.583], ["Al", 0.8209, 0.9975, 0.7221], ["O", 0.9638, 0.0984, 0.7643], ["Al", 0.0098, 0.7363, 0.5724], ["Al", 0.3839, 0.9689, 0.4638], ["O", 0.9633, 0.714, 0.5013], ["Al", 0.9311, 0.8173, 0.2883], ["O", 0.3677, 0.7994, 0.6968], ["Al", 0.2126, 0.1286, 0.4201], ["O", 0.6341, 0.4099, 0.8216], ["O", 0.1972, 0.4813, 0.4998], ["N", 0.0556, 0.3918, 0.3932], ["O", 0.6853, 0.718, 0.5544], ["Al", 0.6539, 0.7231, 0.4855], ["Al", 0.0648, 0.8348, 0.4407], ["O", 0.011, 0.7091, 0.2779], ["O", 0.3362, 0.1297, 0.3632], ["O", 0.2243, 0.4593, 0.2958], ["O", 0.1026, 0.6438, 0.7619], ["O", 0.6696, 0.1753, 0.797], ["N", 0.0908, 0.1365, 0.6613], ["N", 0.3095, 0.2932, 0.464], ["Al", 0.9659, 0.0054, 0.8228], ["Al", 0.0438, 0.9452, 0.6583], ["N", 0.7631, 0.8992, 0.4667], ["O", 0.1499, 0.5629, 0.644], ["O", 0.1053, 0.9601, 0.3004], ["Al", 0.8004, 0.5035, 0.6877], ["N", 0.6254, 0.7592, 0.6503], ["O", 0.9606, 0.8568, 0.5974], ["Al", 0.6847, 0.7867, 0.2844], ["O", 0.6425, 0.5758, 0.4446], ["O", 0.8595, 0.0304, 0.5759], ["Al", 0.8343, 0.0579, 0.5057], ["Al", 0.7074, 0.3462, 0.3253], ["O", 0.8935, 0.4617, 0.3256], ["Al", 0.2002, 0.3138, 0.5115], ["Al", 0.7355, 0.0845, 0.308], ["O", 0.5566, 0.4637, 0.6017], ["Al", 0.6314, 0.2007, 0.5367], ["Al", 0.3042, 0.2525, 0.8352], ["N", 0.1293, 0.8649, 0.6971], ["H", 0.4339, 0.6136, 0.2738], ["H", 0.0758, 0.1635, 0.2092], ["H", 0.6928, 0.3816, 0.2193], ["H", 0.3045, 0.302, 0.2493], ["H", 0.7224, 0.2544, 0.9249], ["H", 0.1022, 0.7942, 0.9056], ["H", 0.971, 0.4242, 0.8593], ["H", 0.3045, 0.3862, 0.9209]]}, "definitions": "The barrier for holes is the channel's valence edge less the insulator's, and that for electrons is the insulator's conduction edge less the channel's. By our own rule, the glass's valence edge passes over one filled level for every 20 anions, which in oxides usually puts it 0.2 to 0.7 eV under the highest, and with nitrogen can put it further. Its conduction edge passes over up to as many empty levels that are spread over fewer than ten atoms.", "run_times": ["r²SCAN and HSE06 on the channel in our DFT code, 2 runs (3 to 12 atoms): 22 to 28 s each on 16 vCPUs (AMD EPYC, Intel Xeon).", "melt, quench and vibrations of the glass with PET-MAD, 6 runs (130 atoms): 1,934 to 3,005 s each on 4 vCPUs (AMD EPYC).", "r²SCAN relaxation of the glass in our DFT code, 6 runs (130 atoms): 76 to 394 s each on 16 vCPUs (AMD EPYC, Intel Xeon).", "levels of the glass in our DFT code, once with HSE06 and twice with dielectric-dependent PBE0, 6 runs (130 atoms): 138 to 437 s each on 16 vCPUs (AMD EPYC, Intel Xeon).", "melt and quench of the film with PET-MAD, 16 runs (151 atoms): 1,506 to 2,755 s each on 4 vCPUs (AMD EPYC, Intel Xeon).", "relaxation of the sheet on the film with PET-MAD and D3, 16 runs (187 atoms): 468 to 978 s each on 4 vCPUs (AMD EPYC, Intel Xeon).", "r²SCAN+rVV10 relaxation of the stack in our DFT code, 16 runs (187 atoms): 49 to 110 s each on 16 vCPUs (AMD EPYC, Intel Xeon)."]}